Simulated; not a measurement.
{"material": "Bi(0001) on Mo-ended Mo₂B(001) (CuAl₂ structure)", "family": "metal films on borides", "design": {"metal": "Bi(0001)", "substrate": "Mo2B(001):Mo"}, "interface": "Bi(0001) on Mo-ended Mo₂B(001) (CuAl₂ structure)", "metal_structure": "α-arsenic", "model": "A clean film on a clean face, at 0 K. It is strained to a common cell with at least six of its atoms to a layer, and never to a smaller one or a multiple of that, even where the two lattices match, so it usually meets the face at many different sites. The work of adhesion is the work to part them, or twice the metal's surface energy if that is less. The contact angle follows from it by the Young–Dupré equation.", "method": "r²SCAN+rVV10 with PAW at 450 eV, in the DFT code. The learned potential PET-MAD searched for the face's reconstruction and the film's placing, and DFT relaxed the lowest that it found, with the ceramic's lower half held and the film's outer layers rigid. There is no dipole correction. Each material's crystal and surface energy, and an insulator's band edges, were calculated once beforehand, and aren't among this design's timed runs.", "check_against_measurements": {"summary": "The work of adhesion was compared with published wetting, mostly read at second hand (Samsonov 1973, Passerone 2006 and 2007, and others). Nearly all is of liquid drops, whose works were divided by 0.78, the median ratio of the liquids' measured tensions to the calculated surface energies. On 18 pairs, changes were 1.21 J/m² off, against 1.36 for predicting none. All 18 were calculated to wet fully, though 13 were measured at over 90°, perhaps on oxidised faces. Each value is then twice the metal's surface energy, whatever the substrate. With one disputed pair, Cu on TiB₂, the method is no better than predicting no change. The height is unchecked. Those pairs are all on TiB₂, ZrB₂ and HfB₂, so the other borides are unchecked, as are films of Sb, Bi and compounds.", "properties": {"work of adhesion": {"bar": "missed, with an error in a change of 1.21 J/m² where at most 0.45 was allowed, and 55% of signs right where 80% were needed", "least_change_taken_as_resolved": "1.3 J/m²"}}}, "warnings": ["This face's ending names its highest atoms, or an ionic crystal's highest cation, which needn't make up its whole outer plane.", "To fit the cell, the film is strained by over 7% in one direction, far more than a thick film would hold. The work to part is that strained film's, while the metal's surface energy, which sets the contact angle and caps the work of adhesion, is the unstrained one.", "There is no spin–orbit coupling, which weakens the bonds of metallic bismuth, and lowers the conduction edge of a compound of lead or bismuth."], "caution": "Some of these results are doubtful; see the notes after them.", "work_of_adhesion_J_per_m2": 0.62, "work_to_part_J_per_m2": 2.39, "work_to_part_before_sides_relax_J_per_m2": 3.66, "work_to_part_by_PET_MAD_J_per_m2": 2.04, "given_back_as_sides_relax_J_per_m2": {"film": 1.13, "ceramic": 0.14}, "contact_angle_degrees": 0, "metal_surface_energy_J_per_m2": 0.31, "ceramic_surface_energy_mean_of_both_faces_J_per_m2": 3.36, "first_layer_above_highest_ceramic_atom_angstrom": 2.08, "first_layer_to_nearest_ceramic_atom": {"Bi–Mo": {"least_angstrom": 2.74, "mean_angstrom": 2.83, "film_atoms": 7, "film_atoms_near_the_least": 7, "near_means_within_angstrom": 0.35}, "Bi–B": {"least_angstrom": 3.18, "mean_angstrom": 3.42, "film_atoms": 7, "film_atoms_near_the_least": 6, "near_means_within_angstrom": 0.35}}, "in_the_top_angstrom_of_a_cell_of_the_bare_face": "4 Mo and 1 B", "area_angstrom2": 122.3, "film_principal_strains": [0.0678, -0.0753], "angle_as_laid_between_film_shortest_in_plane_bond_and_face_shortest_repeat_degrees": 9.5, "k_mesh": [3, 3, 1], "crystals": ["Mo₂B is indexed in I4/mcm, with a = 5.530 Å, c = 4.740 Å, as DFT relaxed it. It started from the Crystallography Open Database's entry 1511240, which PET-MAD relaxed first.", "Bi is indexed in R-3m, with a = 4.521 Å, c = 12.034 Å, as DFT relaxed it. It started from the Crystallography Open Database's entry 9009658, which PET-MAD relaxed first."], "structure_relaxed_by_PET_MAD": {"cell_angstrom": [[-11.06, 0.0, 0.0], [-5.53, -11.06, 0.0], [0.0, 0.0, 32.676]], "elements": ["Mo", "Mo", "Mo", "Mo", "Mo", "Mo", "Mo", "Mo", "Mo", "Mo", "Mo", "Mo", "Mo", "Mo", "Mo", "Mo", "B", "B", "B", "B", "B", "B", "B", "B", "Mo", "Mo", "Mo", "Mo", "Mo", "Mo", "Mo", "Mo", "Mo", "Mo", "Mo", "Mo", "Mo", "Mo", "Mo", "Mo", "B", "B", "B", "B", "B", "B", "B", "B", "Mo", "Mo", "Mo", "Mo", "Mo", "Mo", "Mo", "Mo", "Mo", "Mo", "Mo", "Mo", "Mo", "Mo", "Mo", "Mo", "B", "B", "B", "B", "B", "B", "B", "B", "Mo", "Mo", "Mo", "Mo", "Mo", "Mo", "Mo", "Mo", "Mo", "Mo", "Mo", "Mo", "Mo", "Mo", "Mo", "Mo", "B", "B", "B", "B", "B", "B", "B", "B", "Bi", "Bi", "Bi", "Bi", "Bi", "Bi", "Bi", "Bi", "Bi", "Bi", "Bi", "Bi", "Bi", "Bi", "Bi", "Bi", "Bi", "Bi", "Bi", "Bi", "Bi", "Bi", "Bi", "Bi", "Bi", "Bi", "Bi", "Bi", "Bi", "Bi", "Bi", "Bi", "Bi", "Bi", "Bi", "Bi", "Bi", "Bi", "Bi", "Bi", "Bi", "Bi"], "positions_angstrom": [[-7.3, -6.498, 13.257], [-12.76, -6.5, 13.367], [-1.801, -1.065, 13.254], [-7.271, -0.927, 13.278], [-10.092, -7.253, 13.356], [-4.628, -7.265, 13.381], [-4.554, -1.825, 13.269], [-10.148, -1.737, 13.28], [-9.265, -10.069, 13.359], [-14.728, -10.194, 13.239], [-3.781, -4.563, 13.338], [-9.247, -4.565, 13.274], [-6.54, -9.233, 13.381], [-12.011, -9.369, 13.281], [-12.063, -3.704, 13.264], [-6.496, -3.708, 13.25], [-8.31, -8.301, 12.186], [-13.836, -8.286, 12.324], [-2.783, -2.806, 12.086], [-8.31, -2.744, 12.165], [-11.056, -5.53, 12.103], [-5.522, -5.525, 12.091], [-11.025, -11.076, 12.081], [-5.562, -11.009, 12.183], [-10.113, -9.224, 10.988], [-15.635, -9.218, 10.989], [-4.598, -3.706, 10.947], [-10.119, -3.7, 10.965], [-7.352, -10.114, 10.98], [-12.904, -10.112, 10.928], [-12.898, -4.612, 10.961], [-7.369, -4.591, 10.946], [-6.471, -7.373, 10.959], [-12.018, -7.391, 10.982], [-0.923, -1.827, 10.925], [-6.474, -1.832, 10.937], [-9.228, -6.48, 10.961], [-3.689, -6.507, 11.006], [-3.686, -0.937, 10.964], [-9.252, -0.942, 10.959], [-8.294, -8.3, 9.747], [-13.828, -8.294, 9.704], [-2.763, -2.77, 9.767], [-8.3, -2.763, 9.741], [-11.061, -5.542, 9.789], [-5.522, -5.544, 9.786], [-5.525, 0.006, 9.784], [0.004, 0.012, 9.745], [-7.358, -6.468, 8.545], [-12.888, -6.468, 8.545], [-1.828, -0.938, 8.545], [-7.358, -0.938, 8.545], [-10.123, -7.358, 8.545], [-4.593, -7.358, 8.545], [-4.593, -1.828, 8.545], [-10.123, -1.828, 8.545], [-9.233, -10.123, 8.545], [-14.763, -10.123, 8.545], [-3.702, -4.593, 8.545], [-9.233, -4.593, 8.545], [-6.468, -9.233, 8.545], [-11.998, -9.233, 8.545], [-11.998, -3.702, 8.545], [-6.468, -3.702, 8.545], [-11.06, -5.53, 7.391], [-5.53, -5.53, 7.391], [-5.53, -0.0, 7.391], [-11.06, -0.0, 7.391], [-8.295, -8.295, 7.383], [-13.825, -8.295, 7.383], [-2.765, -2.765, 7.383], [-8.295, -2.765, 7.383], [-10.131, -9.222, 6.202], [-15.661, -9.222, 6.202], [-4.601, -3.692, 6.202], [-10.131, -3.692, 6.202], [-7.368, -10.131, 6.202], [-12.898, -10.131, 6.202], [-12.898, -4.601, 6.202], [-7.368, -4.601, 6.202], [-6.459, -7.368, 6.202], [-11.989, -7.368, 6.202], [-0.929, -1.838, 6.202], [-6.459, -1.838, 6.202], [-9.222, -6.459, 6.202], [-3.692, -6.459, 6.202], [-3.692, -0.929, 6.202], [-9.222, -0.929, 6.202], [-8.295, -8.295, 5.5], [-13.825, -8.295, 5.5], [-2.765, -2.765, 5.5], [-8.295, -2.765, 5.5], [-11.06, -5.53, 5.506], [-5.53, -5.53, 5.506], [-5.53, -0.0, 5.506], [-11.06, -0.0, 5.506], [-8.36, -2.644, 15.32], [-13.843, -2.83, 15.457], [-15.565, -9.249, 15.683], [-17.104, -5.259, 15.54], [-19.371, -7.848, 15.57], [-22.763, -8.134, 15.781], [-16.601, -0.237, 15.484], [-16.444, -10.808, 18.746], [-12.938, 0.277, 15.766], [-14.272, -6.245, 15.828], [-19.316, -3.055, 18.437], [-21.986, -5.118, 15.511], [-11.278, -2.745, 18.517], [-24.501, -11.104, 18.566], [-8.316, -0.817, 21.552], [-12.266, -2.397, 21.552], [-13.056, -7.137, 21.552], [-16.216, -3.977, 21.552], [-17.006, -8.717, 21.552], [-20.166, -5.557, 21.552], [-20.956, -10.297, 21.552], [-9.896, -2.923, 23.165], [-13.846, -4.503, 23.165], [-14.636, -9.243, 23.165], [-17.796, -6.083, 23.165], [-18.586, -10.823, 23.165], [-21.746, -7.663, 23.165], [-17.006, -1.343, 23.165], [-16.216, -11.35, 25.563], [-14.636, -1.87, 25.563], [-15.426, -6.61, 25.563], [-18.586, -3.45, 25.563], [-19.376, -8.19, 25.563], [-11.476, -5.03, 25.563], [-23.326, -9.77, 25.563], [-8.316, -0.817, 27.176], [-12.266, -2.397, 27.176], [-13.056, -7.137, 27.176], [-16.216, -3.977, 27.176], [-17.006, -8.717, 27.176], [-20.166, -5.557, 27.176], [-20.956, -10.297, 27.176]]}, "structure_relaxed_by_DFT": {"cell_angstrom": [[-11.06, 0.0, 0.0], [-5.53, -11.06, 0.0], [0.0, 0.0, 32.676]], "elements": ["Mo", "Mo", "Mo", "Mo", "Mo", "Mo", "Mo", "Mo", "Mo", "Mo", "Mo", "Mo", "Mo", "Mo", "Mo", "Mo", "B", "B", "B", "B", "B", "B", "B", "B", "Mo", "Mo", "Mo", "Mo", "Mo", "Mo", "Mo", "Mo", "Mo", "Mo", "Mo", "Mo", "Mo", "Mo", "Mo", "Mo", "B", "B", "B", "B", "B", "B", "B", "B", "Mo", "Mo", "Mo", "Mo", "Mo", "Mo", "Mo", "Mo", "Mo", "Mo", "Mo", "Mo", "Mo", "Mo", "Mo", "Mo", "B", "B", "B", "B", "B", "B", "B", "B", "Mo", "Mo", "Mo", "Mo", "Mo", "Mo", "Mo", "Mo", "Mo", "Mo", "Mo", "Mo", "Mo", "Mo", "Mo", "Mo", "B", "B", "B", "B", "B", "B", "B", "B", "Bi", "Bi", "Bi", "Bi", "Bi", "Bi", "Bi", "Bi", "Bi", "Bi", "Bi", "Bi", "Bi", "Bi", "Bi", "Bi", "Bi", "Bi", "Bi", "Bi", "Bi", "Bi", "Bi", "Bi", "Bi", "Bi", "Bi", "Bi", "Bi", "Bi", "Bi", "Bi", "Bi", "Bi", "Bi", "Bi", "Bi", "Bi", "Bi", "Bi", "Bi", "Bi"], "positions_angstrom": [[-7.311, -6.487, 13.229], [-12.81, -6.41, 13.338], [-1.876, -1.022, 13.212], [-7.279, -0.911, 13.272], [-10.103, -7.293, 13.321], [-4.622, -7.282, 13.311], [-4.542, -1.833, 13.235], [-10.173, -1.721, 13.217], [-9.254, -10.101, 13.331], [-14.687, -10.216, 13.101], [-3.764, -4.576, 13.314], [-9.252, -4.552, 13.223], [-6.44, -9.248, 13.357], [-11.946, -9.312, 13.281], [-12.036, -3.712, 13.242], [-6.498, -3.683, 13.196], [-8.28, -8.321, 12.222], [-13.794, -8.253, 12.309], [-2.771, -2.808, 12.024], [-8.327, -2.729, 12.041], [-11.047, -5.548, 12.046], [-5.516, -5.536, 12.03], [-11.042, -11.054, 12.027], [-5.587, -11.02, 12.1], [-10.074, -9.223, 10.954], [-15.629, -9.195, 10.939], [-4.6, -3.714, 10.918], [-10.134, -3.715, 10.919], [-7.359, -10.094, 10.957], [-12.903, -10.089, 10.905], [-12.888, -4.604, 10.931], [-7.358, -4.589, 10.914], [-6.49, -7.378, 10.932], [-12.02, -7.386, 10.964], [-0.932, -1.818, 10.888], [-6.482, -1.804, 10.906], [-9.224, -6.505, 10.932], [-3.682, -6.508, 10.966], [-3.696, -0.949, 10.921], [-9.264, -0.932, 10.903], [-8.293, -8.299, 9.71], [-13.825, -8.287, 9.701], [-2.763, -2.776, 9.781], [-8.304, -2.765, 9.785], [-11.06, -5.561, 9.801], [-5.515, -5.556, 9.807], [-5.525, 0.024, 9.806], [-0.011, 0.034, 9.767], [-7.358, -6.468, 8.545], [-12.888, -6.468, 8.545], [-1.828, -0.938, 8.545], [-7.358, -0.938, 8.545], [-10.123, -7.358, 8.545], [-4.593, -7.358, 8.545], [-4.593, -1.828, 8.545], [-10.123, -1.828, 8.545], [-9.233, -10.123, 8.545], [-14.763, -10.123, 8.545], [-3.702, -4.593, 8.545], [-9.233, -4.593, 8.545], [-6.468, -9.233, 8.545], [-11.998, -9.233, 8.545], [-11.998, -3.702, 8.545], [-6.468, -3.702, 8.545], [-11.06, -5.53, 7.391], [-5.53, -5.53, 7.391], [-5.53, -0.0, 7.391], [-11.06, -0.0, 7.391], [-8.295, -8.295, 7.383], [-13.825, -8.295, 7.383], [-2.765, -2.765, 7.383], [-8.295, -2.765, 7.383], [-10.131, -9.222, 6.202], [-15.661, -9.222, 6.202], [-4.601, -3.692, 6.202], [-10.131, -3.692, 6.202], [-7.368, -10.131, 6.202], [-12.898, -10.131, 6.202], [-12.898, -4.601, 6.202], [-7.368, -4.601, 6.202], [-6.459, -7.368, 6.202], [-11.989, -7.368, 6.202], [-0.929, -1.838, 6.202], [-6.459, -1.838, 6.202], [-9.222, -6.459, 6.202], [-3.692, -6.459, 6.202], [-3.692, -0.929, 6.202], [-9.222, -0.929, 6.202], [-8.295, -8.295, 5.5], [-13.825, -8.295, 5.5], [-2.765, -2.765, 5.5], [-8.295, -2.765, 5.5], [-11.06, -5.53, 5.506], [-5.53, -5.53, 5.506], [-5.53, -0.0, 5.506], [-11.06, -0.0, 5.506], [-8.353, -2.673, 15.217], [-13.84, -2.818, 15.382], [-15.363, -9.307, 15.594], [-17.062, -5.258, 15.466], [-19.357, -7.883, 15.513], [-22.732, -8.146, 15.8], [-16.542, -0.205, 15.417], [-16.206, -10.695, 18.373], [-12.926, 0.275, 15.73], [-14.274, -6.314, 15.838], [-19.106, -2.99, 18.266], [-21.943, -5.159, 15.449], [-11.073, -2.629, 18.045], [-24.204, -11.014, 18.144], [-8.317, -0.785, 21.046], [-12.267, -2.365, 21.046], [-13.057, -7.105, 21.046], [-16.217, -3.945, 21.046], [-17.007, -8.685, 21.046], [-20.167, -5.525, 21.046], [-20.957, -10.265, 21.046], [-9.897, -2.892, 22.659], [-13.847, -4.472, 22.659], [-14.637, -9.212, 22.659], [-17.797, -6.052, 22.659], [-18.587, -10.792, 22.659], [-21.747, -7.632, 22.659], [-17.007, -1.312, 22.659], [-16.217, -11.319, 25.057], [-14.637, -1.838, 25.057], [-15.427, -6.578, 25.057], [-18.587, -3.418, 25.057], [-19.377, -8.158, 25.057], [-11.477, -4.998, 25.057], [-23.327, -9.739, 25.057], [-8.317, -0.785, 26.67], [-12.267, -2.365, 26.67], [-13.057, -7.105, 26.67], [-16.217, -3.945, 26.67], [-17.007, -8.685, 26.67], [-20.167, -5.525, 26.67], [-20.957, -10.265, 26.67]]}, "work_of_adhesion_is_capped": "The calculated work to part is larger than the metal's own work of cohesion, so the work of adhesion is the latter. The work to part is the interface's, and a margin of under about 0.1 J/m² doesn't settle which would break first.", "notes_on_the_results": {"warnings": ["The first layer's atoms have moved sideways against one another by 1.7 Å in rms, so that layer has turned or rearranged under the rest of the film, and the results are for that structure. In PET-MAD this placing takes 2.04 J/m² to part, against a median of 1.87 for all 16.", "Relaxed from where they part, the two sides would give 2.84 J/m². The work to part is less, since a side lies lower when it's relaxed as it was first made.", "In every placing that PET-MAD tried, some atom left its layer, so this interface is not abrupt."]}, "run_times": ["search of a film's placings with PET-MAD (138 atoms): 300 s on 16 vCPUs (AMD EPYC).", "r²SCAN+rVV10 relaxation of a slab, 6 runs (42 to 138 atoms): 94 to 1,097 s each on 16 vCPUs (AMD EPYC, Intel Xeon)."]}